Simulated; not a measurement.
{"title": "A matched pair for the selective deposition of HfO₂: Hf(NMe₂)₄, with BuSH as the inhibitor, on W(110) and on Ta₂O₅", "precursor": "Hf(NMe₂)₄ [tetrakis(dimethylamido)hafnium]", "inhibitor": "BuSH [butanethiol]", "co-reactant": "H₂O [water]", "series": ["Selective deposition: Hf(NMe₂)₄ [tetrakis(dimethylamido)hafnium], after each inhibitor, on two surfaces. The first is bare W(110), and the second is amorphous Ta₂O₅ with 4.7 OH per nm²", "Selective deposition: Hf(NMe₂)₄ [tetrakis(dimethylamido)hafnium], after BuSH [butanethiol], on two surfaces. The first is bare W(110), and the second is each member in turn"], "method": "Plane-wave PAW DFT, on periodic slabs. Learned potentials quenched any glass and proposed the poses and paths, and r²SCAN+rVV10 refined the lowest, so it gives the structures, bond lengths and charges. The other functionals' energies are single points on those structures, with hybrids only where the slab has a gap. A lower pose or path may exist, and only a few sorts of first reaction were searched. On a layer those were up to three sorts at what is left of the surface, and one attack on the inhibitor.", "known_errors": "Such calculations failed our test of whether they predict a measured selectivity. A kinetic rule, which we fixed beforehand, turned their energies into a call of growth on one surface, on the other, or with no selectivity. It was right for 22 of 50 published cases (44%), where always saying “no selectivity” is right for 25. Of the 25 selective cases it got 6 and had 3 backwards, and it called 9 of the other 25 selective. Where all the functionals agreed it was right for 19 of 38. On 24 further cases it got 11, as does that same guess. This tests the slabs, the energies and that rule together, and says nothing of any one energy's accuracy. The simpler comparisons of rates that are given here weren't tested themselves, and neither they nor the methods' agreement should be read as a forecast of whether or where a film grows. Each surface is one small, ideal patch, which is taken to stay as it is. A rate is that of the most reactive site that was found, however scarce, so a face with few such sites can seem as reactive as one with many. Steps, grain boundaries, dirt, later reactions, the precursor's decomposition in the gas and the growth of nuclei are left out, so a ratio of first steps' rates isn't a film's selectivity. This method's transition states missed our check against measurements: r²SCAN+rVV10 put 18 of 19, mostly of small molecules on silicon and metals, lower against the gas than experiments do, and was off by 0.38 eV on average (76% of their mean size, or 3.7 decades in a rate at 250 °C), and rev-vdW-DF2 by 0.30 eV (59%). A second check judged r²SCAN+rVV10's mean errors by pass marks that we fixed beforehand. Its measurements are mostly of small molecules, and its desorptions mostly of weakly bound ones, near 200 K. The 55 free-energy barriers to desorption from metals were 22% off, mostly too high, which passes, but is no better than guessing one value for all (rev-vdW-DF2 was 30% off, mostly too low, and misses). Without Au and Ag r²SCAN+rVV10's error is 32%, which would miss. The 31 on bare oxides and graphite were 18% off, which passes (rev-vdW-DF2 was 29% off, and misses). The 20 prefactors of desorption were 1.5 decades off, mostly too high, which only just passes, but is no better than guessing one value for all. The 16 free-energy barriers to a first reaction on metals were 26% off, mostly too low, which misses (rev-vdW-DF2 was 26% off, mostly too low, and misses). The 14 free-energy barriers to a layer's decomposition on metals were 51% off, mostly too high, which misses, and is no better than guessing one value for all (rev-vdW-DF2 was 50% off, and misses). The worst was four times too high, in a perfect layer that left its fragments no free site, and 3 more layers gave no value. The 10 chances that a precursor reacts at a collision were 4.2 decades off, too high in 8, which misses, and is no better than guessing one value for all (rev-vdW-DF2 was 4.0 decades off, too high in 8, and misses). About half of those references are our estimates from the dose that saturates a face, whereas the calculation is for its best site. The 12 chances that H₂ or CH₄ reacts at a collision with a metal were 1.6 decades off, too high in 12, which passes (rev-vdW-DF2 was 1.0 decades off, too high in 10, and passes). The 43 full layers' densities were 27% off, which misses. On metals the outcome was right for 42 of 43 molecules that react on heating, and 18 of 27 that leave whole, which misses. Another 5 of its slowest cases hadn't ended. No rate was checked for a precursor of Mo, Ru or Hf, on a native oxide, or for any precursor on a layer. The Ta₂O₅ slab isn't in its lowest form. The values here count from the slab as it was prepared, unless they say otherwise.", "definitions": "Energies are electronic ones, in eV, with no zero-point term. A binding energy, a top and a reaction energy count from the surface and the molecule apart, and are negative where they lie lower. A reaction's top is its highest saddle, or what stands in for one, and its products may lie higher still. Its barrier is that top above the whole molecule's bound state, as it's given. No barrier was searched between that state and the gas or a path's start, so the desorption barrier is taken as the binding's size. A reaction's values are those of the site where its path was followed, and its product may lie lower at another. A table of the fastest reaction's rates takes each method's own fastest at each temperature. But on a layer each reaction's way in from the gas was followed too, and gives the top where it's the harder step. A layer's loss counts from the intact layer, with any co-reactant apart. It's that of one of the better-held molecules, so a weaker one may go sooner, and the last ones later. A method that has no value for it is given r²SCAN+rVV10's in the fates. Those and the uptakes are a freshly dosed layer's, before any co-reactant. A star marks what is bound to the surface, and ·H a molecule or ligand that has taken up a hydrogen.", "rates": {"about": "Rates are by transition-state theory, from each named method's energies on r²SCAN+rVV10's structures, with a value for each temperature. The spread is the range of the methods' logarithms. rev-vdW-DF2 and optB88-vdW are close kin, so their agreement shows little. Gases are ideal, with their translation, rigid rotation, symmetry number and spin. Calculated vibrations are r²SCAN+rVV10's harmonic ones, of the whole molecule and of the surface's light atoms that it engages. A small imaginary one counts as real, and any under 50 cm⁻¹ is raised to that. Estimated vibrations come from a rule of ours, which turns a gas's rigid motions into soft vibrations and is fitted to calculated ones, so their prefactors are only typical ones. On 919 calculated states, most of them outside that fit, it misses the free energy's thermal part by 12% on average (about 13-fold in a rate at 280 °C), and by far more with bulky ligands, so it's shifted to match a like calculated state where there is one. For a bulky precursor that is bonded or reacting on an insulator's layer, that shift instead comes from fits of ours to how tightly its structure is held, made on about 4,000 calculated states. With each face left out in turn, they miss those states' thermal part by 5% on average (about threefold in a rate at 250 °C). They're less sure in the most crowded states, and at a top that is no saddle. On a conductor's layer the same fits are used, and are less sure, since they were made on insulators. They're corrected there by half of their mean miss on the clean face, for that precursor or else for others. Every site is taken to cover 0.2 nm², to match the calculated one, to ignore its neighbours and to trap each molecule that strikes it while it's empty. Desorption follows from that by detailed balance. “At once” marks a constant over kT/h, about 10¹³ s⁻¹, where this theory fails and no spread is given. A reaction's rate is how fast an unreacted site is converted for good, if that were its only reaction. A product can fall back until its by-product leaves, or until a further step uses it up, which is assumed to take a second. Only the time that a site spends unreacted is counted, so a rate can exceed that step's. A reaction with no barrier, whose product lies below the bound molecule, is taken straight from the gas, with no wait as that molecule, so its rate is an upper limit. A layer's group that leaves as a molecule counts as lost only once it's in the gas. An H atom that splits off an arriving molecule on a metal is assumed not to return. The rate includes the wait for a molecule, so it can't exceed the collisions, and methods that all reach that limit may still differ on the barrier. Tunnelling, other conformers and a weakly bound molecule's free gliding are left out, so the spread isn't the whole error. These are single steps on an ideal face, and not rates of growth.", "celsius": [150, 250, 350], "pressures_Pa": {"inhibitor": 100, "co-reactant": 100}}, "surfaces": {"W(110)": {"is": "bare W(110)", "work_function_eV": {"r²SCAN+rVV10": 4.99}}, "Ta₂O₅": {"is": "amorphous Ta₂O₅ with 4.7 OH per nm²", "note": "This is one patch of 1.3 nm² of one glass, whose sites differ from each other and from other patches'.", "slab's_band_edges_from_the_vacuum_eV": {"r²SCAN+rVV10": {"highest_filled": -6.63, "lowest_empty": -2.87}, "HSE06-D3(BJ)": {"highest_filled": -7.41, "lowest_empty": -2.54}}}}, "precursor_on_the_clean_surfaces": {"W(110)": {"cell": "1.13 nm², 64 atoms before the gas, 3×3 k-points and 510 eV", "whole_molecule": {"held_by": "3 bonds between its Hf and the face's W and 3 bonds between its N and the face's W", "shortest_distances_Å": {"its Hf to the face's W": 2.97, "its N to the face's W": 2.3}, "its_most_stretched_bond": "Hf–N, by 7%", "bader_charge_of_the_bound_molecule_e": -0.37, "binding_energy_eV": {"r²SCAN+rVV10": -4.02, "rev-vdW-DF2": -3.41, "optB88-vdW": -3.36, "spread": "0.66 eV (16%)"}, "vibrations": "calculated", "desorption": {"log10_prefactor_per_second_at_250_C": 23.8, "log10_rate_constant_per_second": {"r²SCAN+rVV10": [-23.7, -14.6, -8.5], "rev-vdW-DF2": [-16.6, -8.8, -3.6], "optB88-vdW": [-15.9, -8.3, -3.2], "spread": [7.8, 6.3, 5.3]}}}, "fastest_reaction_by_r²SCAN+rVV10_at_250_C": {"equation": "Hf(NMe₂)₄ → C₈H₂₃HfN₄* + H*, by C–H scission", "sort": "scission of one of its C–H bonds", "lengths_at_its_top_Å": {"C–H, parting": 1.48}, "bader_charge_of_the_gas's_atoms_at_its_end_e": -1.24, "vibrations": "calculated", "log10_prefactor_per_second_at_250_C": 13.2}, "other_reactions": [{"equation": "Hf(NMe₂)₄ → Hf(NMe₂)₃* + NMe₂*", "doubts": ["Some of these results are doubtful; see the notes after them."], "notes_on_the_results": {"doubts": ["At 250 °C its product mostly falls back.", "One of its bonds parts where no saddle was located, so its saddle is that of another stage."]}}]}, "Ta₂O₅": {"cell": "1.27 nm², 102 atoms before the gas, 1×1 k-points and 540 eV", "whole_molecule": {"held_by": "1 bond between its N and the face's Ta, 1 bond between its Hf and the face's O and 1 hydrogen bond between its N and the face's H", "shortest_distances_Å": {"its N to the face's Ta": 2.14, "its Hf to the face's O": 2.17, "its N to the face's H": 1.75}, "its_most_stretched_bond": "Hf–N, by 15%", "bader_charge_of_the_bound_molecule_e": 0.25, "binding_energy_eV": {"r²SCAN+rVV10": -2.21, "rev-vdW-DF2": -1.83, "optB88-vdW": -2.18, "HSE06-D3(BJ)": -2.17, "ωB97M-V": -2.3, "spread": "0.47 eV (21%)"}, "vibrations": "calculated", "desorption": {"log10_prefactor_per_second_at_250_C": 22.9, "log10_rate_constant_per_second": {"r²SCAN+rVV10": [-1.7, 3.0, 6.2], "rev-vdW-DF2": [2.8, 6.7, 9.2], "optB88-vdW": [-1.3, 3.3, 6.5], "HSE06-D3(BJ)": [-1.3, 3.3, 6.5], "ωB97M-V": [-2.8, 2.1, 5.4], "spread": [5.6, 4.6, 3.8]}}}, "fastest_reaction_by_r²SCAN+rVV10_at_250_C": {"equation": "O–H* + Hf(NMe₂)₄ → O–Hf(NMe₂)₃* + HNMe₂", "doubts": ["Some of these results are doubtful; see the notes after them."], "sort": "exchange of its NMe₂ with the face's O–H", "desorption_barrier_of_the_by_product_eV": {"r²SCAN+rVV10": 0.85, "rev-vdW-DF2": 0.75, "optB88-vdW": 0.87, "HSE06-D3(BJ)": 0.8, "ωB97M-V": 0.88, "spread": "0.13 eV (15%)"}, "vibrations": "calculated and estimated", "notes_on_the_results": {"doubts": ["No barrier was found on the path to its product, so its rate is an upper limit."]}}, "other_reactions": [{"equation": "Hf(NMe₂)₄ → HfC₈H₂₄N₄(H₂)*, with what it took from the face in brackets", "notes_on_the_results": {"doubts": ["No barrier was found."]}}, {"equation": "Hf(NMe₂)₄ → Hf(NMe₂)₃* + NMe₂*", "doubts": ["Some of these results are doubtful; see the notes after them."], "notes_on_the_results": {"doubts": ["At 250 °C its product mostly falls back.", "On its path the molecule comes near its periodic image, so the values include that contact.", "Its reaction energy is that of a lower form of the product, to which no way was calculated."]}}]}}, "inhibitor_on_the_clean_surfaces": {"W(110)": {"cell": "1.13 nm², 64 atoms before the gas, 3×3 k-points and 510 eV", "whole_molecule": {"held_by": "2 bonds between its S and the face's W", "shortest_distances_Å": {"its S to the face's W": 2.42}, "bader_charge_of_the_bound_molecule_e": -0.22, "binding_energy_eV": {"r²SCAN+rVV10": -2.16, "rev-vdW-DF2": -1.87, "optB88-vdW": -1.83, "spread": "0.33 eV (15%)"}, "vibrations": "calculated", "desorption": {"log10_prefactor_per_second_at_250_C": 18.3, "log10_rate_constant_per_second": {"r²SCAN+rVV10": [-6.5, -1.8, 1.4], "rev-vdW-DF2": [-3.0, 1.1, 3.8], "optB88-vdW": [-2.5, 1.5, 4.2], "spread": [4.0, 3.3, 2.8]}}}, "fastest_reaction_by_r²SCAN+rVV10_at_250_C": {"equation": "BuSH → SBu* + H*, by S–H scission", "doubts": ["Some of these results are doubtful; see the notes after them."], "sort": "scission of its S–H bond", "bader_charge_of_the_gas's_atoms_at_its_end_e": -1.09, "reaction_energy_eV": {"r²SCAN+rVV10": -3.86, "rev-vdW-DF2": -3.41, "optB88-vdW": -3.32, "spread": "0.54 eV (14%)"}, "vibrations": "calculated", "notes_on_the_results": {"doubts": ["No barrier was found on the path to its product, so its rate is an upper limit."]}}, "other_reactions": [{"equation": "BuSH → C₄H₉* + S* + H*, in which further bonds part too", "doubts": ["Some of these results are doubtful; see the notes after them."], "r²SCAN+rVV10": {"reaction_energy_eV": -5.55}, "notes_on_the_results": {"doubts": ["Bonds other than its own changed too, and the energies include that.", "A path with a saddle 0.62 eV lower was passed over, for its poorer product or its other stages.", "Its reaction energy is that of a lower form of the product, to which no way was calculated."]}}]}, "Ta₂O₅": {"cell": "1.27 nm², 102 atoms before the gas, 1×1 k-points and 540 eV", "whole_molecule": {"held_by": "1 bond between its S and the face's Ta", "shortest_distances_Å": {"its S to the face's Ta": 2.76}, "bader_charge_of_the_bound_molecule_e": 0.12, "binding_energy_eV": {"r²SCAN+rVV10": -1.26, "rev-vdW-DF2": -1.14, "optB88-vdW": -1.41, "HSE06-D3(BJ)": -1.38, "ωB97M-V": -1.31, "spread": "0.27 eV (21%)"}, "vibrations": "calculated", "desorption": {"log10_prefactor_per_second_at_250_C": 18.2, "log10_rate_constant_per_second": {"r²SCAN+rVV10": [4.6, 7.2, 9.0], "rev-vdW-DF2": [6.0, 8.4, 9.9], "optB88-vdW": [2.8, 5.8, 7.8], "HSE06-D3(BJ)": [3.2, 6.1, 8.0], "ωB97M-V": [4.0, 6.7, 8.5], "spread": [3.2, 2.6, 2.1]}}}, "fastest_reaction_by_r²SCAN+rVV10_at_250_C": {"equation": "OH* + BuSH → SBu* + H₂O", "doubts": ["Some of these results are doubtful; see the notes after them."], "sort": "condensation of its S–H with the face's O–H group", "lengths_at_its_top_Å": {"S–H, parting": 1.59, "H–O, forming": 1.26, "Ta–S, forming": 2.63}, "desorption_barrier_of_the_by_product_eV": {"r²SCAN+rVV10": 0.76, "rev-vdW-DF2": 0.66, "optB88-vdW": 0.74, "HSE06-D3(BJ)": 0.69, "ωB97M-V": 0.78, "spread": "0.12 eV (16%)"}, "vibrations": "calculated", "log10_prefactor_per_second_at_250_C": 12.3, "notes_on_the_results": {"doubts": ["Another proposed path, which might be lower, came to nothing in DFT.", "A path with a saddle 0.34 eV lower was passed over, for its poorer product or its other stages."]}}, "other_reactions": [{"equation": "BuSH → SBu* + H*, by S–H scission", "r²SCAN+rVV10": {"reaction_energy_eV": -0.71}, "notes_on_the_results": {"doubts": ["At 250 °C its product mostly falls back."]}}]}}, "inhibitor_layers": {"W(110)": {"form": "a layer of C₄H₉S from BuSH, held by S–W bonds (BuSH → C₄H₉S* + ½ H₂)", "molecules_in_the_cell": 9, "molecules_per_nm2": 6.1, "height_Å": 8.1, "bonds_to_the_face": {"S–W": {"for_each_molecule": 2.9, "mean_Å": 2.48}}, "share_of_the_face_hidden_from_above": 0.99, "widest_opening_from_above_Å": 0.4, "widest_opening_with_one_missing_Å": 3.0, "energy_of_adding_the_first_eV": {"r²SCAN+rVV10": -2.84, "rev-vdW-DF2": -2.58, "optB88-vdW": -2.56, "spread": "0.28 eV (10%)"}, "loss_by_heat": {"equation": "C₄H₉S* → C₄H₉* + S*", "doubts": ["Some of these results are doubtful; see the notes after them."], "vibrations": "calculated and estimated", "notes_on_the_results": {"doubts": ["By r²SCAN+rVV10 at 250 °C its product mostly falls back, so its rate of crossing is an upper limit on its decomposing by this path.", "In C₄H₉S* → C₄H₉* + S* nothing was followed to the gas. Its products were reached by no joined path, and may still lie far above their lowest places. So the molecule may decompose nearly as fast as it crosses that top.", "Its reaction energy is that of a lower form of the product, to which no way was calculated.", "The layer is crowded, in that its weakest molecule gains 0.6 eV less than a lone one in r²SCAN+rVV10. Any one molecule's loss can relieve that, so a fast loss may only thin the layer."]}}, "loss_by_H₂O": {"equation": "C₄H₉S* + H₂O → BuSH + OH*", "doubts": ["Some of these results are doubtful; see the notes after them."], "note": "In r²SCAN+rVV10 its top is crossed far faster than this, and the rate is set by the escape of what leaves.", "vibrations": "calculated", "notes_on_the_results": {"doubts": ["This is of H₂O's binding. The face has rearranged under the bound molecule, in that 1 of its W–S bonds parted. The binding includes that, and no barrier to it was searched for.", "The layer is crowded, in that its weakest molecule gains 0.6 eV less than a lone one in r²SCAN+rVV10. Any one molecule's loss can relieve that, so a fast loss may only thin the layer."]}}}, "Ta₂O₅": {"form": "a layer of C₄H₉S from BuSH, held by S–Ta bonds, in place of some of the face's OH (BuSH + OH* → C₄H₉S* + H₂O)", "molecules_in_the_cell": 4, "molecules_per_nm2": 3.1, "height_Å": 3.6, "bonds_to_the_face": {"S–Ta": {"for_each_molecule": 1.2, "mean_Å": 2.51}}, "share_of_the_face_hidden_from_above": 0.87, "widest_opening_from_above_Å": 2.2, "widest_opening_with_one_missing_Å": 3.6, "face's_protons_left_in_the_cell": {"O–H": 2}, "energy_of_adding_the_first_eV": {"r²SCAN+rVV10": -0.2, "rev-vdW-DF2": -0.18, "optB88-vdW": -0.34, "HSE06-D3(BJ)": -0.5, "ωB97M-V": -0.22, "spread": "0.32 eV (160%)"}, "loss_by_heat": {"equation": "C₄H₉S* → C₄H₈ + S* + H*", "reaction_energy_with_the_by_product_in_the_gas_eV": {"r²SCAN+rVV10": 1.96, "rev-vdW-DF2": 1.89, "optB88-vdW": 2.03, "HSE06-D3(BJ)": 2.01, "ωB97M-V": 1.97, "spread": "0.14 eV (7%)"}, "vibrations": "calculated"}, "loss_by_H₂O": {"equation": "C₄H₉S* + H₂O → BuSH + OH*", "vibrations": "calculated"}, "notes_on_the_results": {"doubts": ["At 200 °C, with the inhibitor at 100 Pa and what it gives off at 0.1 Pa, this layer's free energy is about 0.3 eV a cell above that of a layer of 2 molecules, by r²SCAN+rVV10 and a lone molecule's thermal terms. So it would fill only with more of the inhibitor, or less of that gas."]}}}, "precursor_on_a_full_layer": {"W(110)": {"note": "These take the layer as given, though r²SCAN+rVV10 doesn't show it to stay at 150 or 250 or 350 °C.", "cell": "1.48 nm², with 210 atoms in the slab and its layer, 2×2 k-points and a cutoff of 510 eV", "whole_molecule": {"held_by": "no bond or hydrogen bond, going by distances", "shortest_distances_Å": {"its H to an inhibitor's H": 2.23}, "height_of_its_Hf_above_the_undisturbed_layer's_highest_heavy_atom_Å": 4.3, "bader_charge_of_the_bound_molecule_e": 0.01, "binding_energy_eV": {"r²SCAN+rVV10": -0.49, "rev-vdW-DF2": -0.42, "optB88-vdW": -0.67, "spread": "0.25 eV (51%)"}, "vibrations": "estimated", "desorption": {"log10_rate_constant_per_second": {"r²SCAN+rVV10": ["at once", "at once", "at once"], "rev-vdW-DF2": ["at once", "at once", "at once"], "optB88-vdW": [12.4, "at once", "at once"]}}}}, "Ta₂O₅": {"cell": "1.27 nm², with 150 atoms in the slab and its layer, 1×1 k-points and a cutoff of 540 eV", "not_searched": ["The layer leaves no site for a reaction in which the face's O–H bond parts.", "The clean face's reaction Hf(NMe₂)₄ → Hf(NMe₂)₃* + NMe₂* wasn't searched here."], "whole_molecule": {"held_by": "bonding of its N to the face's Ta and bonding of its Hf to an inhibitor's S", "shortest_distances_Å": {"its Hf to an inhibitor's S": 2.71, "its N to the face's Ta": 2.19}, "height_of_its_Hf_above_the_undisturbed_layer's_highest_heavy_atom_Å": -1.2, "bader_charge_of_the_bound_molecule_e": 0.11, "binding_energy_eV": {"r²SCAN+rVV10": -1.56, "rev-vdW-DF2": -1.19, "optB88-vdW": -1.68, "HSE06-D3(BJ)": -1.52, "ωB97M-V": -1.86, "spread": "0.67 eV (43%)"}, "vibrations": "estimated", "desorption": {"log10_prefactor_per_second_at_250_C": 23.6, "log10_rate_constant_per_second": {"r²SCAN+rVV10": [6.2, 9.5, 11.8], "rev-vdW-DF2": [10.6, "at once", "at once"], "optB88-vdW": [4.8, 8.4, 10.8], "HSE06-D3(BJ)": [6.7, 9.9, 12.1], "ωB97M-V": [2.6, 6.6, 9.3], "spread": [8.0, null, null]}}}, "fastest_reaction_by_r²SCAN+rVV10_at_250_C": {"equation": "[C₄H₉S]* + Hf(NMe₂)₄ → NMe₂* + [C₄H₉S]Hf(NMe₂)₃, where the inhibitor's group is in square brackets", "sort": "an attack at the S that anchors the inhibitor, with a ligand going to the face's Ta", "reaction_energy_with_the_by_product_in_the_gas_eV": {"r²SCAN+rVV10": -0.12, "rev-vdW-DF2": -0.07, "optB88-vdW": 0.04, "HSE06-D3(BJ)": -0.02, "ωB97M-V": -0.07, "spread": "0.16 eV (133%)"}, "vibrations": "estimated", "notes_on_the_results": {"doubts": ["Its energy rises all the way to its products, with no transition state."]}}}}, "precursor_on_a_layer_with_one_molecule_missing": {"W(110)": {"note": "These take the layer as given, though r²SCAN+rVV10 doesn't show it to stay at 150 or 250 or 350 °C.", "cell": "1.48 nm², with 196 atoms in the slab and its layer, 2×2 k-points and a cutoff of 510 eV", "whole_molecule": {"held_by": "no bond or hydrogen bond, going by distances", "shortest_distances_Å": {"its N to an inhibitor's H": 2.6}, "height_of_its_Hf_above_the_undisturbed_layer's_highest_heavy_atom_Å": 3.1, "bader_charge_of_the_bound_molecule_e": 0.01, "binding_energy_eV": {"r²SCAN+rVV10": -0.66, "rev-vdW-DF2": -0.57, "optB88-vdW": -0.87, "spread": "0.30 eV (45%)"}, "vibrations": "estimated", "desorption": {"log10_rate_constant_per_second": {"r²SCAN+rVV10": [12.6, "at once", "at once"], "rev-vdW-DF2": ["at once", "at once", "at once"], "optB88-vdW": [10.1, 11.8, 13.0]}}}, "fastest_reaction_by_r²SCAN+rVV10_at_250_C": {"equation": "Hf(NMe₂)₄ → C₈H₂₃HfN₄* + H*, by C–H scission", "doubts": ["Its way in between the inhibitors wasn't followed all the way from the gas, and may have a higher point.", "Some of these results are doubtful; see the notes after them."], "sort": "scission of one of its C–H bonds", "lengths_at_its_top_Å": {"C–H, parting": 1.94}, "reaction_energy_eV": {"r²SCAN+rVV10": 0.34, "rev-vdW-DF2": 0.52, "optB88-vdW": 0.22, "spread": "0.30 eV (88%)"}, "vibrations": "estimated", "log10_prefactor_per_second_at_250_C": 8.5, "notes_on_the_results": {"doubts": ["Its saddle wasn't followed down to the reactants and the products.", "Its product has a HfC₈H₂₃N₄ with no bond to the face or the layer. Whether that would stay wasn't calculated.", "The search met a form of the layer that lies 0.20 eV below the one that it was given, and its energies count from that."]}}, "notes_on_the_results": {"doubts": ["The search met a form of the layer that lies 0.20 eV below the one that it was given, and its energies count from that."]}}, "Ta₂O₅": {"cell": "1.27 nm², with 138 atoms in the slab and its layer, 1×1 k-points and a cutoff of 540 eV", "not_searched": ["The layer leaves no site for a reaction in which the face's O–H bond parts.", "The clean face's reaction Hf(NMe₂)₄ → Hf(NMe₂)₃* + NMe₂* wasn't searched here."], "whole_molecule": {"held_by": "bonding of its N to the face's Ta and bonding of its Hf to an inhibitor's S", "shortest_distances_Å": {"its Hf to an inhibitor's S": 2.74, "its N to the face's Ta": 2.21}, "height_of_its_Hf_above_the_undisturbed_layer's_highest_heavy_atom_Å": -1.6, "bader_charge_of_the_bound_molecule_e": 0.12, "binding_energy_eV": {"r²SCAN+rVV10": -1.63, "rev-vdW-DF2": -1.31, "optB88-vdW": -1.79, "HSE06-D3(BJ)": -1.65, "ωB97M-V": -1.9, "spread": "0.59 eV (36%)"}, "vibrations": "estimated", "desorption": {"log10_prefactor_per_second_at_250_C": 23.3, "log10_rate_constant_per_second": {"r²SCAN+rVV10": [5.2, 8.7, 11.0], "rev-vdW-DF2": [9.1, 11.8, "at once"], "optB88-vdW": [3.3, 7.2, 9.8], "HSE06-D3(BJ)": [5.0, 8.5, 10.9], "ωB97M-V": [2.0, 6.1, 8.9], "spread": [7.1, 5.7, null]}}}, "fastest_reaction_by_r²SCAN+rVV10_at_250_C": {"equation": "O–H* + Hf(NMe₂)₄ → O–Hf(NMe₂)₃* + HNMe₂, where the product has changes beyond this equation (with all the products on the surface, 1 more N–H bond formed with the surface's H)", "doubts": ["Some of these results are doubtful; see the notes after them."], "sort": "exchange of its NMe₂ with the face's O–H", "reaction_energy_with_the_by_product_in_the_gas_eV": {"r²SCAN+rVV10": -1.67, "rev-vdW-DF2": -1.44, "optB88-vdW": -1.76, "HSE06-D3(BJ)": -1.81, "ωB97M-V": -1.81, "spread": "0.37 eV (22%)"}, "desorption_barrier_of_the_by_product_eV": {"r²SCAN+rVV10": 1.88, "rev-vdW-DF2": 1.72, "optB88-vdW": 1.94, "HSE06-D3(BJ)": 1.74, "ωB97M-V": 2.08, "spread": "0.36 eV (19%)"}, "vibrations": "estimated", "notes_on_the_results": {"doubts": ["No barrier was found on the path to its product, so its rate is an upper limit.", "That nothing hinders its way from the gas is the learned potential's finding alone.", "Other bonds changed too, or an inhibitor was pushed up, and the energies include that."]}}, "other_reactions": [{"equation": "[C₄H₉S]* + Hf(NMe₂)₄ → NMe₂* + [C₄H₉S]Hf(NMe₂)₃, where the inhibitor's group is in square brackets", "r²SCAN+rVV10": {"reaction_energy_with_the_by_product_in_the_gas_eV": -0.27}, "notes_on_the_results": {"doubts": ["It rises to its products, with no saddle."]}}]}}, "comparison": {"about": "These are calculated steps on ideal slabs, and no forecast of whether or where a film grows, even where the methods agree. A rule that we built on such steps called 22 of 50 published cases of selective deposition rightly (44%), where always saying “no selectivity” gets 25. What follows comes from the same states as the rates above. The precursor's uptake is how often an empty site gains it for at least a second. Where the bound molecule stays that long, every collision is assumed to count, less any that a calculated saddle before that state turns back. Otherwise it's the collisions times the chance of its likeliest reaction that leaves its central atom there. It has a range where a product can fall back or carry that atom off, or where the whole molecule, if it ignored its neighbours, would fill most sites but leaves within a second, as the further step that uses that state up takes a second or no time. Where r²SCAN+rVV10 has a by-product leave within that second, its calculated exit is the further step, and gives no range. By our own criterion the inhibitor stays where a lone molecule takes the layer's form within 100 s at 100 Pa, and then can't return to the gas within a second. A form that loses an H to a metal, or an acidic one to a bare metallic nitride's N or a metal's adsorbed O (whose hop to the metal is assumed), stays instead unless it's over 0.2 eV uphill in free energy, with that H adsorbed or gone as H₂ at 0.1 Pa, and always where we lack the H's energy. The layer is then taken to be complete, unless heat removes one of its molecules, or takes one over the top of a scission on a metal (other than a β hydrogen's), within a second, which may only thin it, and the precursor then has no rate. Nor has it where a form that wouldn't last crosses such a top, or loses one of two fragments other than H, sooner than it returns to the gas. Otherwise, where no form stays the surface is taken to be clean, though a few molecules may still break there, and where only another form does, whose layer wasn't calculated, the precursor has no rate. A layer is full by our own cut-off on what a further molecule gains, and a missing molecule's site is as it was before the inhibitor came. Further bonds, cross-links and reactions of a molecule's leftover ligands are left out, and only a few sorts of loss were searched. A form that has given off a by-product is assumed not to return, though on a hydroxylated oxide it might, by taking a neighbouring OH's proton.", "the_inhibitor's_fate": {"W(110)": {"r²SCAN+rVV10": ["thins or decomposes", "thins or decomposes", "thins or decomposes"], "rev-vdW-DF2": ["thins or decomposes", "thins or decomposes", "thins or decomposes"], "optB88-vdW": ["thins or decomposes", "thins or decomposes", "thins or decomposes"]}, "Ta₂O₅": {"r²SCAN+rVV10": ["stays but may not fill its layer", "stays but may not fill its layer", "stays but may not fill its layer"], "rev-vdW-DF2": ["stays", "stays", "stays"], "optB88-vdW": ["stays", "stays", "stays"], "HSE06-D3(BJ)": ["stays", "stays", "stays"], "ωB97M-V": ["reacts too slowly to stay", "stays but may not fill its layer", "stays"]}}, "log10_of_the_precursor's_uptake_on_W(110)_over_that_on_Ta₂O₅": {"without the inhibitor": {"r²SCAN+rVV10": [0.0, 0.0, 0.0], "rev-vdW-DF2": [0.0, 0.0, 0.0], "optB88-vdW": [0.0, 0.0, 0.0], "spread": [0.0, 0.0, 0.0]}}, "at_250_C": {"without the inhibitor": "By r²SCAN+rVV10, on W(110) the precursor binds by 4.0 eV and stays, and is assumed to be taken up at every collision, which is an upper limit, as any barrier on its way in is left out. On Ta₂O₅ the precursor is taken up by reacting (O–H* + Hf(NMe₂)₄ → O–Hf(NMe₂)₃* + HNMe₂), at about 10^4 s⁻¹. On Ta₂O₅ DFT didn't search for a barrier on the way to that path's start, so the rate may be too high. Its calculated uptake is within tenfold on the two by all 3 methods. It's over 1 s⁻¹ on both by all 3 methods."}}, "run_times": {"about": "Measured hours of all the calculations that this pair draws on, most of which other records share. A card is a GPU.", "programs": ["dft", "dft", "PET-MAD-S 1.6.0", "dft-python", "simple-dftd3 1.7"], "r²SCAN+rVV10": {"core_hours": 1859.89}, "rev-vdW-DF2": {"core_hours": 244.52}, "optB88-vdW": {"core_hours": 263.6}, "HSE06-D3(BJ)": {"core_hours": 21.37, "card_hours": 0.32}, "ωB97M-V": {"core_hours": 71.43, "card_hours": 0.63}, "searches, and other runs": {"core_hours": 868.18, "card_hours": 0.32}}}